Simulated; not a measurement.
{"formula": "La3Au7Si4", "space_group": "C2/m", "property": "band gap", "method": {"name": "HSE06, without phonons or spin–orbit coupling", "program": "dft", "known_error": "In our tests HSE06 closed several narrow gaps, of up to 0.3 eV, and an optical one of 0.75 eV. A zero can also be false where the real crystal has a lower symmetry."}, "structure": {"cell": {"a": 16.512, "b": 4.399, "c": 9.649, "beta": 126.07}, "sites": [["La", "2a", 0, 0, 0], ["La", "4i", 0.3117, 0, 0.3073], ["Au", "2c", 0, 0, 0.5], ["Au", "4i", 0.1562, 0, 0.4125], ["Au", "4i", 0.3291, 0, 0.9696], ["Au", "4i", 0.489, 0, 0.7089], ["Si", "4i", 0.1244, 0, 0.8417], ["Si", "4i", 0.3341, 0, 0.7117]], "relaxed_in": "r²SCAN", "starting_structure": "a calculated one from the Alexandria database"}, "values": {"band_gap_eV": 0.0, "band_gap_with_spin_orbit_eV": null}, "ground_state": {"method": "r²SCAN", "program": "dft", "energy_above_hull_meV_per_atom": 75, "band_gap_eV": 0.0, "band_gap_with_spin_orbit_eV": 0.0, "magnetic_order": "none"}, "notes_on_the_results": {"notes": ["HSE06 with spin–orbit coupling wasn't run, since so plain a metal would have no gap with it either."]}, "run_times": {"this_property": ["HSE06 single point with band energies (14 atoms, 72 k-points, bands at 11 k-points): 63 s on 16 vCPUs (Intel Xeon)."]}}